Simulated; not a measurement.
{"formula": "TaNbGaC", "space_group": "P-6m2", "property": "electric field gradients and quadrupole couplings", "method": {"name": "r²SCAN", "program": "dft", "known_error": "In our tests on 74 crystals, 83 quadrupole couplings of various elements lay typically 10% from the measured ones, and within 25% four times in five, though small ones can be far off."}, "notes": ["The gradients are for atoms at rest. Vzz is the tensor's principal value of largest size. A coupling is the size of eQVzz/h, for the isotope's tabulated quadrupole moment Q (Stone, IAEA, INDC(NDS)-0833, 2021). A site's number counts its element's sites in the structure's order.", "Spin–orbit coupling is left out, which can move the gradients at and beside Ta. In our tests it moved some heavy elements' by next to nothing, and Bi's in Bi₂Se₃ by over half."], "caution": "Some of these results are doubtful; see the notes after them.", "structure": {"cell": {"a": 3.122, "c": 13.564}, "sites": [["Ta", "2g", 0, 0, 0.3413], ["Nb", "2h", "1/3", "2/3", 0.1604], ["Ga", "1a", 0, 0, 0], ["Ga", "1d", "1/3", "2/3", 0.5], ["C", "2i", "2/3", "1/3", 0.2521]], "relaxed_in": "r²SCAN", "starting_structure": "a calculated one from the Open Quantum Materials Database"}, "values": {"sites": {"Ta": {"Vzz_1e21_V_per_m2": 8.69, "asymmetry": 0.0, "isotope": "181Ta", "quadrupole_coupling_size_MHz": 666, "highest_NQR_line_MHz": 143}, "Nb": {"Vzz_1e21_V_per_m2": 3.46, "asymmetry": 0.0, "isotope": "93Nb", "quadrupole_coupling_size_MHz": 26.7, "highest_NQR_line_MHz": 4.46}, "Ga1": {"Vzz_1e21_V_per_m2": -13.7, "asymmetry": 0.0, "Vzz_axis": "along c", "isotope": "69Ga", "quadrupole_coupling_size_MHz": 56.8, "highest_NQR_line_MHz": 28.4}, "Ga2": {"Vzz_1e21_V_per_m2": -12.9, "asymmetry": 0.0, "Vzz_axis": "along c", "isotope": "69Ga", "quadrupole_coupling_size_MHz": 53.1, "highest_NQR_line_MHz": 26.6}, "C": {"Vzz_1e21_V_per_m2": 0.14, "asymmetry": 0.0}}}, "ground_state": {"method": "r²SCAN", "program": "dft", "energy_above_hull_meV_per_atom": 9, "magnetic_order": "none"}, "notes_on_the_results": {"notes": ["By Löwdin's projections, Ga1's p orbital along the axis of Vzz holds 0.98 electrons, and the two across it 0.63 each on average; Ga2's p orbital along the axis of Vzz holds 1.01 electrons, and the two across it 0.67 each on average. These counts move charge from anions to cations, so they compare only between sites with like neighbours, and to about 0.03 electron. In our tests such counts followed large changes of a gradient, but not always those of about 10%.", "At Ta, Nb and C, a coarser mesh of k-points may change the gradient by up to a quarter, or by 0.04 × 10²¹ V/m² where it is small."]}, "run_times": {"this_property": ["r²SCAN single point with electric field gradients (8 atoms, 4,056 k-points): 17 s on 16 vCPUs (AMD EPYC).", "r²SCAN single point with electric field gradients (8 atoms, 2,000 k-points): 21 s on 4 vCPUs (AMD EPYC).", "r²SCAN single point (8 atoms, 1,024 k-points): 21 s on 4 vCPUs (AMD EPYC).", "Together these used 7.3 vCPU-minutes."]}}